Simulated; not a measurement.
{"formula": "Ba3ScGa2O8", "space_group": "C2/m", "property": "effective masses", "method": {"name": "r²SCAN without spin–orbit coupling or phonons, as the bare bands' conductivity masses, averaged over each edge's carriers at 300 K", "program": "The DFT code and BoltzTraP2 26.3.1"}, "notes": ["A carrier's mass is the harmonic mean over directions.", "The distance to the next band is the least at one k-point, among the states within 0.1 eV of the edge.", "A density-of-states mass is that of one band with both spins which would hold as many carriers.", "The moments are held in their order, which a real crystal may have lost at 300 K. Another order, even of nearly the same energy, can halve or double a heavy mass.", "Coordinates of k are in the reciprocal axes of the conventional cell.", "The remaining notes are on the crystal's structure and ground state.", "Where the moments lie on non-metals, the gap in r²SCAN can be far narrower than a hybrid functional's.", "r²SCAN can choose the wrong magnetic order, or give one to a crystal that really has none."], "caution": "Some of these results are doubtful; see the notes after them.", "structure": {"cell": {"a": 10.1, "b": 5.796, "c": 7.427, "beta": 93.19}, "sites": [["Ba", "2a", 0, 0, 0], ["Ba", "4i", 0.3325, 0, 0.3419], ["Sc", "2c", 0, 0, 0.5], ["Ga", "4i", 0.3398, 0, 0.7684], ["O", "4i", 0.1609, 0, 0.7054], ["O", "4i", 0.3854, 0, 0.0106], ["O", "8j", 0.0906, 0.2464, 0.3423]], "relaxed_in": "r²SCAN", "starting_structure": "a calculated one from the Alexandria database"}, "values": {"electron_mass_mₑ": 3.3, "electron_masses_by_direction_mₑ": {"at 20° from the normal to the bc plane": 1.6, "along b": 5.1, "at 20° from c": 10}, "electron_density_of_states_mass_mₑ": 3.2, "effective_density_of_conduction_states_at_300_K_per_cm3": 1.4e+20, "conduction_bottom_at": "near k = (0.89, 0, −0.34)", "distance_to_the_next_conduction_band_of_its_spin_eV": 3.97, "distance_to_the_conduction_bottom_of_the_other_spin_eV": 3.19, "hole_mass_mₑ": 2.2, "hole_masses_by_direction_mₑ": {"along b": 1.1, "along a": 2.6, "normal to the ab plane": 36}, "hole_density_of_states_mass_mₑ": 3.3, "effective_density_of_valence_states_at_300_K_per_cm3": 1.5e+20, "valence_top_at": "Γ", "distance_to_the_next_valence_band_of_its_spin_eV": 0.0, "distance_to_the_valence_top_of_the_other_spin_eV": 0.01}, "ground_state": {"method": "r²SCAN", "program": "dft", "energy_above_hull_meV_per_atom": 60, "magnetic_order": "ferromagnetic", "kind_of_order_is_decided_in_this_method": false}, "notes_on_the_results": {"notes": ["The gap of these bands, 1.03 eV, is well under HSE06's, 2.28, so their edges may be other states than the real ones, or have other shapes.", "The remaining notes are on the crystal's structure and ground state.", "The crystal's relaxation began in space group P-3m1 with 14 atoms in the primitive cell, and didn't keep that symmetry.", "The magnetic order is undecided, since the lowest states are too close to rank with confidence.", "The gap depends on the order: in r²SCAN and on the same k-points, another state, with opposed spins and no net moment, has a gap that is 0.12 eV wider."], "on_the_method": {"known_error": "We have no test on magnets or on bands as narrow as its electrons', whose masses depend strongly on the functional, and whose real carriers often hop as small polarons."}}, "run_times": {"this_property": ["r²SCAN single point with band energies, 6 runs (14 atoms, 180 k-points, spin-polarised): from 12 s (bands at 1 k-point) to 44 s (bands at 320 k-points) on 16 vCPUs (AMD EPYC), summing to 2.3 min.", "BoltzTraP2, band interpolation and Boltzmann transport (14 atoms, 14 bands, 578 irreducible k-points): 13 s on 4 vCPUs (AMD EPYC).", "Together these used 38 vCPU-minutes."]}}